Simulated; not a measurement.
{"formula": "NaGd(SO4)2·H2O", "space_group": "P3_221", "property": "refractive index and optical absorption", "method": {"name": "r²SCAN by independent particles, moved to HSE06's gap, without excitons, local fields, phonons or spin–orbit coupling", "program": "dft", "known_error": "We have no test on magnets, and in our tests on 54 other crystals with direct gaps over 1.2 eV, it missed the refractive index measured below the gap by 3% on average."}, "notes": ["In a magnet one shift for all transitions is crude, and those within an ion's own shell, which colour many such crystals, are missing. r²SCAN misplaces the f levels of Gd, so the transitions from or to them are unreliable.", "The onsets share the error of HSE06's gap. In our tests on 19 crystals other than halides to which it gave over 6 eV, HSE06 missed the measured gap, mostly an edge of absorption, by 0.65 eV on average, and was usually too narrow.", "The remaining notes are on the crystal's structure and ground state.", "The gap in r²SCAN is typically 20 to 30% too narrow, by our tests.", "r²SCAN can choose the wrong magnetic order, or give one to a crystal that really has none."], "caution": "The crystal's structure or ground state is in some doubt; see the notes after the results.", "values": {"refractive_index_at_long_wavelengths": 1.56, "electronic_permittivity": 2.45, "refractive_index_at_589_nm": 1.57, "refractive_index_at_589_nm_by_polarisation": {"across c": 1.56, "along c": 1.59}, "birefringence_at_long_wavelengths": 0.03, "birefringence_at_589_nm": 0.031, "abbe_number": 100, "onset_of_direct_absorption_at_1_per_μm_eV": 7.77, "onset_above_band_gap_eV": 0.02, "onset_of_direct_absorption_at_10_per_μm_eV": 10.07, "direct_absorption_at_589_nm_per_μm": 0, "efficiency_of_an_ideal_solar_cell_0.5_μm_thick_by_direct_absorption_percent": 0.0}, "structure": {"cell": {"a": 6.894, "c": 12.746}, "sites": [["Na", "3a", 0.4731, 0, "2/3"], ["Gd", "3b", 0.4364, 0, "1/6"], ["H", "6c", 0.0464, 0.9511, 0.459], ["S", "6c", 0.0135, 0.4563, 0.5915], ["O", "3b", 0.0852, 0, "1/6"], ["O", "6c", 0.1253, 0.6203, 0.1506], ["O", "6c", 0.1274, 0.3865, 0.0073], ["O", "6c", 0.1332, 0.6467, 0.6646], ["O", "6c", 0.1703, 0.4125, 0.5309]], "relaxed_in": "r²SCAN", "starting_structure": "a measured one from the Crystallography Open Database"}, "ground_state": {"method": "r²SCAN", "program": "dft", "energy_above_hull_meV_per_atom": 0, "magnetic_order": "ferromagnetic", "kind_of_order_is_decided_in_this_method": false}, "notes_on_the_results": {"notes": ["Every transition is moved up by 3.04 eV, which makes the least direct gap 7.77 eV, as in HSE06. That is also its band gap, to within 0.02 eV.", "The transition across r²SCAN's least direct gap, at Γ, is weak: its Kane energy 2|p|²/m is 0.08 eV, as a mean over polarisations (0.08 across c and 0.09 along c). Several states lie at each end, and the Kane energy is summed over those at one end. The first transition at that point whose mean Kane energy is 1 eV or more lies 2.63 eV higher.", "The polarisations' onsets lie close together: their spread, from where one reaches 1 per μm to where all do, is 0.03 eV.", "Up to 15 eV, the mean ε₂, smoothed, has peaks of 0.29 at 8.0 eV and 4.1 at 13.7 eV.", "The remaining notes are on the crystal's structure and ground state.", "The magnetic order is undecided, since the lowest states are too close to rank with confidence."]}, "run_times": {"this_property": ["HSE06 single point with band energies (45 atoms, 18 k-points, bands at 3 k-points, spin-polarised): 3.0 min on 16 vCPUs (AMD EPYC).", "r²SCAN single point with independent-particle optics, 2 runs (45 atoms, 144 k-points, spin-polarised): 3.0 min (1 k-point for the optics, 114 empty bands) and 27 min (156 empty bands) on 16 vCPUs (AMD EPYC).", "Together these used 8.8 vCPU-hours."]}}